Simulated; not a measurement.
{"formula": "Na2Ba3(CN2)4", "space_group": "P2_1/c", "property": "effective masses", "method": {"name": "r²SCAN without spin–orbit coupling or phonons, as the bare bands' conductivity masses, averaged over each edge's carriers at 300 K", "program": "The DFT code and BoltzTraP2 26.3.1"}, "notes": ["A carrier's mass is the harmonic mean over directions.", "The distance to the next band is the least at one k-point, among the states within 0.1 eV of the edge.", "Values are capped at 50 mₑ. A heavier mass is only rough, and the interpolation's noise can make it far too light.", "Coordinates of k are in the reciprocal axes of the conventional cell.", "The remaining notes are on the crystal's structure and ground state.", "The gap in r²SCAN is typically 20 to 30% too narrow, by our tests."], "caution": "Some of these results are doubtful; see the notes after them.", "structure": {"cell": {"a": 6.296, "b": 10.047, "c": 17.782, "beta": 110.41}, "sites": [["Na", "4e", 0.1088, 0.0228, 0.67], ["Na", "4e", 0.3889, 0.5209, 0.831], ["Ba", "4e", 0.106, 0.6277, 0.3567], ["Ba", "4e", 0.2345, 0.1894, 0.4934], ["Ba", "4e", 0.4127, 0.6801, 0.6541], ["C", "2a", 0, 0, 0], ["C", "2b", 0.5, 0, 0], ["C", "4e", 0.0445, 0.222, 0.7996], ["C", "4e", 0.2563, 0.604, 0.0023], ["C", "4e", 0.4399, 0.1745, 0.1912], ["N", "4e", 0.0625, 0.6165, 0.5105], ["N", "4e", 0.0641, 0.6205, 0.7281], ["N", "4e", 0.1498, 0.1739, 0.3241], ["N", "4e", 0.2436, 0.5808, 0.0688], ["N", "4e", 0.2683, 0.6199, 0.9353], ["N", "4e", 0.3319, 0.2238, 0.6625], ["N", "4e", 0.3947, 0.0772, 0.9463], ["N", "4e", 0.4482, 0.5766, 0.276]], "relaxed_in": "r²SCAN", "starting_structure": "a calculated one from the Materials Project"}, "values": {"electron_mass_mₑ": 3.6, "electron_masses_by_direction_mₑ": {"along b": 3.1, "at 5° from c": 3.2, "at 5° from the normal to the bc plane": 4.7}, "electron_density_of_states_mass_mₑ": 5.3, "effective_density_of_conduction_states_at_300_K_per_cm3": 3.1e+20, "conduction_bottom_at": "near k = (0, 0.37, 0)", "distance_to_the_next_conduction_band_eV": 0.0, "hole_mass_mₑ": 9.8, "hole_masses_by_direction_mₑ": {"along a": 3.3, "normal to the ab plane": "over 50", "along b": "over 50"}, "hole_density_of_states_mass_mₑ": 9.9, "effective_density_of_valence_states_at_300_K_per_cm3": 7.8e+20, "valence_top_at": "Γ", "distance_to_the_next_valence_band_eV": 0.0}, "ground_state": {"method": "r²SCAN", "program": "dft", "energy_above_hull_meV_per_atom": 0, "magnetic_order": "none"}, "notes_on_the_results": {"notes": ["The valence band comes within 0.02 eV of its top at a point near k = (0, 0.37, 0) too.", "Holes, whose edge lies at Γ: 3.32 mₑ along a, 370 normal to the ab plane and 420 along b, with a harmonic mean of 9.80. Their band comes within 0.02 eV of that edge at a point near k = (0, 0.37, 0), where the gap counts as direct. Their density-of-states mass, with all bands and valleys, is 9.90 mₑ. At the edge's own wavevector, the next band lies 0.01 eV lower. Among the states within 0.1 eV of the edge, that vertical distance falls to zero.", "A check of the slopes at some points suggests that the interpolation makes the electrons about 7% too light."], "on_the_method": {"known_error": "We have no test on bands as narrow as its electrons' and holes', whose masses depend strongly on the functional, and whose real carriers often hop as small polarons."}}, "run_times": {"this_property": ["r²SCAN single point with band energies, 6 runs (68 atoms, 12 k-points): from 26 s (bands at 20 k-points) to 4.0 min (bands at 320 k-points) on 16 vCPUs (AMD EPYC), summing to 12 min.", "BoltzTraP2, band interpolation and Boltzmann transport (68 atoms, 13 bands, 463 irreducible k-points): 7 s on 4 vCPUs (AMD EPYC).", "Together these used 3.3 vCPU-hours."]}}